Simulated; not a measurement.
{"formula": "Hf2TiPd2Cu2As4", "space_group": "Pm", "property": "magnetic ground state among collinear orders", "method": {"name": "r²SCAN", "program": "dft", "known_error": "On metals with no moment on V to Ni or in an f shell in our tests, it told rightly whether a magnet has a net moment or is an antiferromagnet in 4 of 7, gave moments to 7 of 18 that have no magnetic order, and made weak magnets' moments several times too large. Its competing phases and elements may have used any of our builds. Put on one zero, their energies agreed within 0.13 meV per atom in nine of ten, but about one magnetic run in fifty ended in another state."}, "notes": ["The moments are spins alone, and a site's is that within a sphere whose radius is about 0.4 of its atom's shortest bond.", "A label such as Hf1 counts that element's sites, in the structure's order.", "The values with spin–orbit coupling rest on a further run, with no atom moved and the spins started along c. All the others leave it out."], "caution": "Some of these results are doubtful; see the notes after them.", "values": {"magnetic_order": "antiferromagnetic", "kind_of_order_is_decided_in_this_method": true, "net_moment_μB_per_formula_unit": 0.0, "site_moments_μB": {"Hf1": [0.03, -0.03], "Ti": [0.41, -0.41]}, "with_spin_orbit": {"sizes_of_spin_moments_μB": {"Ti": 0.4}}, "without_it_on_the_same_k_points": {"sizes_of_spin_moments_μB": {"Ti": 0.4}}, "list_of_orders": [{"order": "the ground state's order (spins opposed in all of the Ti–Ti pairs at 3.84 Å, none at 6.41 Å and none at 7.57 Å)", "energy_meV_per_magnetic_atom": -5.5}, {"order": "spins opposed in all of the Ti–Ti pairs at 3.84 Å, none at 6.41 Å and all at 7.57 Å", "energy_meV_per_magnetic_atom": -5.4}, {"order": "spins opposed in all of the Ti–Ti pairs at 3.84 Å, all at 6.41 Å and all at 7.57 Å", "energy_meV_per_magnetic_atom": -0.1}, {"order": "parallel spins (0.3 μB on Ti)", "energy_meV_per_magnetic_atom": 0}]}, "structure": {"cell": {"a": 6.418, "b": 3.839, "c": 7.577, "beta": 90.95}, "sites": [["Hf", "1a", 0, 0, 0], ["Hf", "1b", 0.0862, 0.5, 0.3581], ["Ti", "1a", 0.5, 0, 0.8687], ["Pd", "1a", 0.3919, 0, 0.2554], ["Pd", "1b", 0.6951, 0.5, 0.1187], ["Cu", "1a", 0.9066, 0, 0.6199], ["Cu", "1b", 0.1552, 0.5, 0.7301], ["As", "1a", 0.3016, 0, 0.5748], ["As", "1a", 0.7882, 0, 0.3209], ["As", "1b", 0.2978, 0.5, 0.0345], ["As", "1b", 0.7739, 0.5, 0.7881]], "relaxed_in": "r²SCAN", "starting_structure": "a calculated one from the Open Quantum Materials Database"}, "ground_state": {"method": "r²SCAN", "program": "dft", "energy_above_hull_meV_per_atom": 68}, "notes_on_the_results": {"notes": ["By their coarse meshes of k-points, the list's energies can be several meV off.", "Spins are opposed in all of the Ti–Ti pairs at 3.84 Å. The spins form alternating (010) layers, 3.8 Å apart. DFT often gives a metal weak moments that the real one lacks, so this one's may not be real.", "This is the lowest state found from nine collinear starts. The list's distances and energies, per Ti, are from rougher runs with fewer k-points, on the structure relaxed from parallel spins. With the two compared states relaxed and with the full k-points, this state lies 7.3 meV per Ti below parallel spins. The list leaves out further states, from +0.4 up."]}}